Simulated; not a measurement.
{"material": "amorphous Ta₅₄Ti₃₆Hf₁₀ oxide", "nominal_atomic_percent": {"Hf": 3.06, "O": 69.42, "Ta": 16.51, "Ti": 11.01}, "how_its_cells_were_made": "The learned potential PET-MAD-S 1.6 cooled 6 melts of about 99 atoms (starting temperature 3700 to 4300 K) at 81 to 95 K/ps, with its pressure corrected to DFT's, to 45% of their starting temperature, and then to 300 K in a few ps. VASP, in r²SCAN+rVV10 without spin, then relaxed each glass's atoms and volume at 0 K. Springs kept the hot anions from pairing. So fast a quench leaves more disorder than a real glass has, and the composition may really crystallise or unmix.", "cell": "Number 4 of 6. One cell's values scatter about the glass's.", "atoms_in_the_cell": {"Hf": 3, "O": 68, "Ta": 16, "Ti": 11}, "structure": {"method": "A learned potential's quench, last relaxed in r²SCAN+rVV10 by our DFT code.", "cubic_cell_side_angstrom": 10.775, "positions_angstrom": {"Hf": [[7.17, 8.41, 7.87], [1.81, 2.73, 10.06], [3.42, 6.4, 5.49]], "O": [[3.45, 10.29, 2.21], [9.79, 3.26, 6.6], [5.19, 4.22, 8.47], [5.42, 1.12, 0.98], [7.65, 7.47, 6.01], [5.61, 1.42, 9.07], [10.09, 0.76, 4.05], [6.04, 9.04, 3.51], [0.4, 3.11, 4.0], [9.22, 4.64, 10.23], [7.44, 10.16, 8.76], [0.58, 3.9, 8.81], [3.67, 7.23, 1.08], [0.7, 7.91, 2.01], [1.42, 1.8, 5.87], [3.07, 2.46, 8.52], [3.71, 10.29, 7.76], [4.91, 4.81, 2.08], [10.72, 5.67, 7.26], [2.27, 7.37, 4.0], [10.23, 8.36, 6.46], [5.49, 1.12, 6.4], [2.03, 1.66, 2.87], [8.06, 0.81, 10.7], [5.96, 7.47, 9.09], [9.11, 8.29, 1.22], [10.62, 6.78, 4.65], [2.06, 5.3, 2.09], [3.83, 2.89, 5.92], [7.56, 7.05, 3.51], [3.22, 3.19, 0.82], [10.14, 5.42, 2.15], [4.95, 5.82, 10.39], [6.56, 9.25, 0.65], [6.2, 9.32, 6.32], [0.15, 1.39, 9.66], [2.46, 4.93, 9.98], [1.29, 9.49, 8.15], [1.69, 9.21, 10.76], [4.15, 8.54, 5.19], [4.62, 9.61, 10.14], [2.39, 4.75, 4.71], [8.71, 5.18, 4.93], [3.33, 7.53, 9.02], [8.89, 7.48, 8.22], [3.75, 0.23, 4.76], [5.16, 6.34, 4.25], [6.35, 1.12, 3.69], [3.0, 5.41, 7.4], [9.96, 9.58, 9.77], [8.62, 2.5, 8.71], [9.76, 0.5, 7.21], [5.14, 6.68, 6.77], [6.56, 3.9, 4.13], [4.1, 2.62, 3.46], [8.97, 2.36, 2.25], [0.65, 7.05, 9.32], [8.25, 10.19, 2.85], [1.46, 9.76, 4.5], [2.66, 0.92, 0.01], [7.65, 4.6, 1.72], [8.23, 5.05, 7.37], [8.34, 2.03, 5.12], [0.31, 3.04, 1.0], [6.3, 7.01, 1.48], [0.03, 0.11, 1.59], [6.29, 3.32, 6.45], [2.06, 7.52, 6.54]], "Ta": [[2.86, 9.31, 9.25], [3.52, 5.23, 0.86], [6.31, 0.15, 10.34], [7.49, 8.53, 2.2], [2.38, 2.88, 4.55], [9.28, 6.48, 6.24], [9.29, 0.78, 9.14], [3.63, 1.31, 1.54], [10.3, 1.63, 5.8], [6.47, 5.46, 2.89], [0.79, 6.36, 2.96], [4.78, 2.51, 7.78], [5.5, 2.38, 4.79], [0.14, 1.87, 2.51], [10.75, 9.25, 0.78], [4.59, 6.02, 8.44]], "Ti": [[1.4, 5.58, 8.46], [8.0, 3.8, 5.85], [3.14, 9.55, 3.84], [9.47, 4.11, 8.47], [10.61, 8.37, 8.41], [4.6, 10.24, 6.23], [9.31, 4.14, 1.17], [0.97, 8.24, 5.37], [8.16, 1.11, 3.42], [6.1, 7.91, 4.88], [5.16, 7.74, 0.17]]}}, "density": {"method": "The volume that VASP's r²SCAN+rVV10 gave after the learned potential's quench.", "known_error": "It was 4% from the measured density (root mean square) in 45 oxide glasses and dense films.", "g_per_cm3": 6.7}, "thermal_conductivity": {"method": "Calculated by the harmonic theory of Allen and Feldman, in r²SCAN+rVV10 without spin, by our plane-wave PAW DFT code. That relaxed the cell's atoms again at its volume, to 0.003 eV/Å, and found its force constants by perturbation theory, at 500 eV and Γ. They were interpolated to 4×4×4 wavevectors, with the long-ranged forces of the Born charges. A mode's diffusivity sums its couplings to the others by the heat flux, and we gave that sum's delta function a Gaussian's standard deviation of 1.2 meV, which is four spacings of the lower half of the modes. The modes have Bose–Einstein statistics, and the structure is frozen at every temperature. Anharmonicity, the long free paths of sound waves, any electrons' heat and a film's interfaces are left out.", "known_error": "It usually reads low, and it failed its check on films. For about 55 bulk oxide glasses at room temperature, it gave a median 0.8 of the measured value, and 0.65 to 1.1 for eight in ten. About a quarter of those were measured as diffusivities, which we multiplied by our own heat capacities. For 19 oxide and nitride films the median was 0.8 too, but that range was 0.5 to 1.6, and it predicted the changes between one laboratory's films no better than assuming none. In–Zn and In–Ga–Zn oxides read 0.45 to 0.75, and no oxide of Hf or Zr could be checked. Other temperatures are nearly unchecked, and the cold values can be much lower still, as Si₃N₄'s was at 100 K.", "at_300_k_w_per_m_k": 0.786, "along_x_y_and_z_at_300_k_w_per_m_k": [0.826, 0.728, 0.803], "by_temperature_w_per_m_k": {"100 K": 0.388, "150 K": 0.534, "200 K": 0.643, "250 K": 0.724, "300 K": 0.786, "400 K": 0.866, "500 K": 0.914, "600 K": 0.943}}, "dielectric_response": {"method": "Perturbation theory in r²SCAN+rVV10 by our DFT code, on a shifted 2×2×2 mesh, with the ions' part from the harmonic modes at Γ. One soft mode can dominate that part in a cell.", "known_error": "These weren't themselves checked against measurements. In 356 oxide cells both constants were a median 2% above those of a method in VASP, whose static constant erred by about 25% against measured oxides. That one was 1.6 to 1.8 times too high for five of nine films with much La or Zr, and only 0.4 to 0.6 of the four highest measured constants, those of Nb₂O₅, SrTa₂O₆, LaLuO₃ and a bismuth borate.", "electronic_dielectric_constant": 4.72, "static_dielectric_constant": 22.6, "mean_born_charges_e": {"Hf": 5.28, "O": -2.55, "Ta": 6.56, "Ti": 4.8}}, "run_times": ["r²SCAN+rVV10 relaxation, perturbation theory with a field and Allen–Feldman sums in our DFT code (98 atoms): 561 s on 16 vCPUs (AMD EPYC)."]}